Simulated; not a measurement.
{"formula": "Zr4AgAuN2", "space_group": "Amm2", "property": "plasma frequency and Fermi velocity", "method": {"name": "r²SCAN", "program": "The DFT code and BoltzTraP2 26.3.1", "known_error": "In our tests on 28 metals, its plasma frequencies missed the measured ones by 13% in the median and were mostly too high, most of all in the magnets Fe and FeSn, at 1.7 and 2.6 times the measured."}, "notes": ["BoltzTraP2 interpolated the bands from 5015 irreducible k-points. The sums over the Fermi surface are at 300 K, without spin–orbit coupling. The plasma frequency is Drude's, unscreened. All electrons are taken to have one mean free path λ, which isn't calculated. Correlations that make electrons heavier are left out."], "values": {"plasma_frequency_eV": 3.08, "rms_fermi_velocity_1e5_m_per_s": 4.48, "resistivity_times_mean_free_path_1e-16_ohm_m2": 24.5, "lowest_plasma_frequency_eV": 2.53, "highest_plasma_frequency_eV": 3.51, "resistivity_times_mean_free_path_along_best_axis_1e-16_ohm_m2": 19.3, "resistivity_times_mean_free_path_along_worst_axis_1e-16_ohm_m2": 40.7}, "structure": {"cell": {"a": 4.579, "b": 3.259, "c": 17.264}, "sites": [["Zr", "2a", 0, 0, 0], ["Zr", "2a", 0, 0, 0.1797], ["Zr", "2b", 0.5, 0, 0.3945], ["Zr", "2b", 0.5, 0, 0.5753], ["Ag", "2a", 0, 0, 0.8321], ["Au", "2b", 0.5, 0, 0.7431], ["N", "2a", 0, 0, 0.59], ["N", "2b", 0.5, 0, 0.9842]], "relaxed_in": "r²SCAN", "starting_structure": "a calculated one from the Open Quantum Materials Database"}, "ground_state": {"method": "r²SCAN", "program": "dft", "energy_above_hull_meV_per_atom": 17, "magnetic_order": "none"}, "notes_on_the_results": {"notes": ["The plasma frequency is 3.51 eV along b, 3.14 along a and 2.53 along c, with a root mean square of 3.08. On their own k-mesh, these sums have 0.29 states per eV and atom at the Fermi level.", "The resistivity times λ is 19.3 × 10⁻¹⁶ Ω m² along b, 21.7 along a and 40.7 along c, with a harmonic mean of 24.5."]}, "run_times": {"this_property": ["r²SCAN single point with band energies (8 atoms, 384 k-points, bands at 108 k-points): 29 s on 4 vCPUs (AMD EPYC).", "r²SCAN single point with band energies, 10 runs (8 atoms, 384 k-points): from 13 s (bands at 292 k-points) to 43 s (bands at 1,671 k-points) on 16 vCPUs (AMD EPYC), summing to 4.3 min.", "BoltzTraP2, band interpolation and Boltzmann transport, 4 runs (8 atoms, 4 bands): from 4 s (108 irreducible k-points) to 15 s (1,850 irreducible k-points) on 4 vCPUs (Intel Xeon), summing to 28 s.", "BoltzTraP2, band interpolation and Boltzmann transport (8 atoms, 4 bands, 5,015 irreducible k-points): 74 s on 32 vCPUs (Intel Xeon).", "Together these used 1.9 vCPU-hours."]}}